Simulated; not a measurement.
{"formula": "Al1.875As0.125O3", "space_group": "R-3c", "property": "random alloy", "of": {"alloy": "(Al1-xAsx)2O3", "x": 0.062}, "method": {"name": "r²SCAN on a special quasirandom cell of 120 atoms, at 0 K and without the entropy of mixing; the gap is HSE06's without spin–orbit coupling, self-consistent on one k-point, plus what a dense mesh adds in the end members, and with degenerate band edges averaged", "program": "The DFT code, and icet 4.0 for the arrangement", "known_error": "In our tests on crystals other than halides to which it gave 4 to 6 eV, HSE06 missed 14 measured band gaps by 0.4 eV on average, nearly always too narrow, and 28 edges of absorption by as much, either way."}, "notes": ["In our tests two codes' mixing energies differed by up to 1.3 meV per atom, which here would be 0.06 eV in the interaction parameter.", "The cell holds only 3 As atoms, so it is a rough stand-in for a random alloy.", "The distances are means over each shared site's 6 nearest atoms.", "The formation energy is relative to fcc Al, black As (not its usual form) and O₂ molecules."], "caution": "Some of these results are doubtful; see the notes after them.", "structure": {"cell": {"a": 4.814, "c": 13.056}, "sites": [[{"Al": 0.938, "As": 0.062}, "12c", 0, 0, 0.1475], ["O", "18e", 0.3045, 0, 0.25]], "relaxed_in": "r²SCAN", "starting_structure": "one between the relaxed Al2O3 and As2O3, both begun in the structure of Al2O3, which is a measured one from the Crystallography Open Database"}, "values": {"band_gap_eV": 5.06, "band_gap_with_spin_orbit_eV": 5.03, "gap_type": null, "bowing_at_this_x_eV": null, "end_members_gaps_in_this_structure_eV": {"Al2O3": 8.1}, "mixing_energy_meV_per_atom": 65.6, "interaction_parameter_eV_per_shared_site": 2.8, "formation_energy_eV_per_atom": -3.11, "density_g_per_cm3": 4.11, "volume_Å3_per_atom": 8.73, "volume_above_vegards_law_percent": -3.6, "mean_nearest_neighbour_distances_Å": {"Al–O": 1.92, "As–O": 2.09}}, "ground_state": {"method": "r²SCAN", "program": "dft", "energy_above_hull_meV_per_atom": 72}, "notes_on_the_results": {"notes": ["The semilocal gap was 0.10 eV narrower at other k-points than at the end members' valleys, so the gap is too wide by about that.", "The valence top has only 8% of its weight at Γ and the conduction bottom has only 16% of its weight at Γ. So the gap is neither direct nor indirect, and may be that of an impurity level within Al2O3's gap.", "The gap with spin–orbit coupling is HSE06's, less the 0.03 eV that the coupling takes from r²SCAN's gap in this cell.", "The bowing has no value, since the end members' structures differ too much. Taken as they stand, the gaps would give 47.69 eV.", "In the form that it relaxes to, As2O3 has a gap of 4.10 eV.", "As2O3 keeps this space group, but differs much from Al2O3 in its atoms' places or its cell's shape, and the mixing energy and Vegard's law are taken from that form.", "By a learned potential, As2O3 would distort in this structure and gain 50 meV per atom. Its energy and volume leave that out, while the alloy's cell was free to distort, so the mixing energy may be too low, and the departure from Vegard's law may be the distortion's.", "Among measured and predicted phases the hull is of Al2O3 (R-3c) and Al4As2O9 (Pbam), and lies 6 meV per atom below those end members.", "The structure is the supercell's average, in Al2O3's symmetry, and the atoms lie up to 0.33 Å from its sites. A learned potential took the relaxation's first steps, and DFT finished it."]}, "run_times": {"this_property": ["r²SCAN single point, 3 runs (10 atoms): from 3 s (100 k-points, spin-polarised) to 6 s (448 k-points) on 4 vCPUs, summing to 14 s.", "r²SCAN relaxation (10 atoms, 100 k-points, 5 steps): 5 s on 4 vCPUs (Intel Xeon 6975P-C).", "r²SCAN single point with band energies, 2 runs (10 atoms, 100 k-points): 2 s (bands at 3 k-points) and 6 s (bands at 101 k-points) on 4 vCPUs (Intel Xeon 6975P-C).", "The learned potential PET-MAD, first guess at the structure, which DFT may not use (10 atoms): 22 s on 4 vCPUs (AMD EPYC).", "r²SCAN single point, 3 runs (10 atoms): from 7 s (5×5×5 k-mesh, spin-polarised) to 9 s (96 k-points) on 4 vCPUs (AMD EPYC), summing to 24 s.", "r²SCAN relaxation, 5 runs (10 atoms): from 5 s (32 k-points, 2 steps) to 37 s (6×6×6 k-mesh, 25 steps) on 4 vCPUs (AMD EPYC), summing to 69 s.", "r²SCAN relaxation, 3 runs: from 5 s (10 atoms, 256 k-points, 2 steps) to 59 s (120 atoms, 2×2×2 k-mesh, 8 steps) on 16 vCPUs (AMD EPYC), summing to 70 s.", "r²SCAN single point with band energies, 4 runs (10 atoms): from 5 s (50 k-points, bands at 3 k-points) to 11 s (50 k-points, bands at 56 k-points) on 4 vCPUs (AMD EPYC), summing to 27 s.", "r²SCAN single point with band energies (120 atoms, 1 k-point, bands at 1 k-point): 11 s on 16 vCPUs (AMD EPYC).", "The learned potential PET-MAD, relaxations of the shaken end members, with the choice of their supercell (120 atoms): 7.0 min on 4 vCPUs (AMD EPYC).", "HSE06 single point with band energies, 4 runs (10 atoms, bands at 2 k-points): from 9 s (4×4×4 k-mesh) to 24 s (12 k-points) on 16 vCPUs (AMD EPYC), summing to 54 s.", "icet and the learned potential PET-MAD, search for a special quasirandom structure, and its relaxation to start DFT from (120 atoms): 2.5 min on 4 vCPUs (AMD EPYC).", "r²SCAN+SOC single point with band energies, 2 runs (10 atoms, 12 k-points, bands at 2 k-points): 7 to 10 s each on 4 vCPUs (AMD EPYC).", "r²SCAN+SOC single point with band energies (120 atoms, 1 k-point, bands at 1 k-point): 30 s on 16 vCPUs (AMD EPYC).", "HSE06 single point with unfolded bands (120 atoms, 1 k-point, bands at 1 k-point): 2.8 min on 16 vCPUs (AMD EPYC).", "Together these used 2.3 vCPU-hours.", "Its runs, timed or not, include those on its pure end members."]}}